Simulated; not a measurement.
{"film": "amorphous Ga₂O₃", "defect": "one H in an oxygen vacancy", "method": "Plane-wave PAW DFT in VASP 6.6.1, with the potentials In_d, Ga_d_GW, Zn, O and H, at 450 eV, in a periodic amorphous cell of about 72 metal atoms, made self-consistent at the one k-point (¼, ¼, ¼). Each run begins with a rough one in PBEsol, which in a charged cell gives a BRMIX warning, as it starts from neutral atoms. Every run is a single point at a structure that r²SCAN relaxed in our DFT code, in a cell that a learned potential had quenched. A defect's structure is a minimum from a search about one site. It needn't be the lowest there, nor its charge the stable one. The cell has one defect for about 100 O, and a uniform background cancels any charge. Its O are matched to the perfect film's by the least movement, which also names any vacant site, and a distance from the defect is from the nearest of that site and its H. r²SCAN and LAK are meta-GGAs, and HSE06 is a screened hybrid. A shift is a core electron's binding energy, as XPS sees it, less its element's mean in the perfect cell. An initial-state shift has no hole, and is that of the depth of r²SCAN's 1s level, for the metals too. A shift with the hole comes from the cost in total energy of taking an electron from one atom's O 1s, In 3d, Ga 2p or Zn 2p shell and out of the cell, while the valence electrons relax, without spin, and the atoms and the other core electrons are held. That cost less the 1s level's depth is set against its mean over eight O, or two atoms of that metal, drawn at random from the perfect cell, and the difference is added to the initial-state shift. A defect's cell is aligned with the perfect one on the levels of the half of the atoms that lie furthest from the defect. The atoms described are any hydroxyl's O, the nearest metal to any H on metal and, where electrons are trapped, the nearby metal or pair of metals whose spheres gain most s electrons in r²SCAN. Beside an H, those must also match the metals that hold the electrons in our DFT code. If that leaves no O or no metal, the most changed one is added, which is that within 4 Å whose 1s level the defect moves most, up or down. In, Ga and Zn count as bonded to O within 2.65, 2.35 and 2.5 Å, and to H within 2.45, 2.2 and 2.25, and H to O within 1.3.", "film's_making": "The film is modelled by 8 cubic, periodic and stoichiometric cells of 180 atoms, with no surface and no hydrogen of their own. A learned potential cooled each from a melt, at 10 K/ps from 1,900 to 700 K, at no pressure. r²SCAN relaxed the cells to zero pressure, though a cube keeps a shear stress of about 1 GPa, and aged them: it put a vacancy (neutral, and +2) or a proton at each O, or a hydride beside each metal atom, relaxed, undid that and relaxed again, and kept any form that was over 0.04 eV lower with no O–O or metal–metal bond. A wider search can still find lower ones. A sputtered or ALD film isn't made so, and its structure may differ.", "known_errors": "An initial-state shift can have the wrong sign beside a defect: in our first 450 or so defects, r²SCAN's hole added 0.4 to 1.0 eV at a hydroxyl, and took 0.3 to 1.0 eV from a metal with trapped electrons, 0.2 ± 0.1 from a hydride's metal and 0.1 ± 0.2 from an O beside a vacancy. Beside a charged defect that was alone, with no free carriers, the shifts would be roughly 0.2 eV higher for each positive charge and lower for each negative one, which can be 100% of them, and that isn't added. The few drawn atoms leave the zero of the shifts with a hole unsure by about 0.04 eV, or 8% of a shift of 0.5 eV. In five defects' cells, a cutoff of 600 eV or four k-points moved r²SCAN's shifts by at most 0.01 eV, or 2% of their mean size. Between gases, such shifts were within about 5% of those of PySCF with all electrons, though each metal had only two or three gases. No larger cell was tried, and no second code has repeated a film.", "lab_check": "Against hydroxyls' measured O 1s shifts in eight crystalline hydroxides and oxyhydroxides, r²SCAN's were 14% (0.16 eV) off on average, mostly too small, which passes our bar of 25%. LAK's and HSE06's were 12% off. In amorphous InGaZnO₄, ZnGa₂O₄ and ZnAl₂O₄, seven separations of O 1s from a metal's line, less the same in that metal's own oxide, were 92% (0.23 eV) off in r²SCAN, which misses that bar, though the sources themselves scatter by 0.1 to 0.3 eV. The shifts of metal–metal bonds in GaSe and InSe had the right sign and were 33% too small, but are too few for a test. No shift at a vacancy or a hydride was checked.", "series": "XPS shifts: single H atoms in oxygen vacancies in amorphous Ga₂O₃", "cell": {"name": "cell 5, site 112", "atoms_with_no_defect": "Ga72 O108", "side_Å": 12.87, "film's_density_g/cm³": 5.26}, "charge": "+1", "hydrogen_is": "H on metal", "metals_about_the_vacant_site_in_the_perfect_film": "Ga3", "atoms_within_4_Å_of_the_defect_or_described_below,_by_their_numbers_in_this_cell,_xyz_in_Å": "the vacant site: 0.09 0.00 -1.05; H 179: 0.00 0.00 0.00; Ga 19: -1.42 -0.51 -0.30; O 141: -0.06 1.25 -2.23; Ga 11: 1.36 1.71 -1.12; Ga 56: -0.77 -0.18 -3.31; O 91: 1.91 1.41 0.65; O 77: -2.08 -0.74 -2.03; O 109: -1.43 -2.27 0.17; O 148: 0.74 -1.31 -3.46; O 145: -2.71 0.25 0.78; Ga 1: -1.96 1.07 2.28; Ga 38: -1.09 2.87 -1.85; Ga 32: 0.11 -3.26 0.18; O 85: -0.89 2.50 1.91; Ga 13: 1.00 2.60 1.82; O 76: -1.11 -0.30 3.12; O 157: 0.47 3.29 -0.73; O 156: 3.15 -1.28 0.69; Ga 23: 1.73 -2.69 -2.70; O 165: 0.97 -2.96 1.79; O 146: 2.98 1.97 -1.94; Ga 45: 3.51 0.43 0.99; O 84: 3.22 -1.64 -2.12; O 79: -2.66 1.92 -2.64; O 178: 1.22 -3.62 -1.19; O 123: -2.26 3.14 -0.42; O 168: 0.27 0.94 -4.89", "atoms": [{"line": "O 1s of atom 168", "is": "the most changed O within 4 Å", "neighbours_(and_how_many_O_each_metal_has)": "Ga at 1.88 Å (4 O), Ga at 1.91 Å (4 O), Ga at 2.20 Å (5 O), Ga at 2.20 Å (6 O)", "from_the_defect_Å": 3.96, "in_the_perfect_film": "Ga at 1.82 Å (4 O), Ga at 1.97 Å (6 O), Ga at 1.98 Å (5 O)", "moved_from_there_Å": 0.71, "initial-state_shift_in_r²SCAN_eV": 0.6, "of_which_the_change_from_the_perfect_film_eV": 0.9, "shift_with_the_hole_eV": {"r²SCAN": 0.39, "LAK": 0.4, "HSE06": 0.41}}, {"line": "Ga 2p of atom 19", "is": "the nearest metal to an H on metal", "neighbours": "O at 1.82, 1.85 and 1.87 Å; H at 1.54 Å; nearest metal Ga at 3.08 Å", "from_the_defect_Å": 1.54, "in_the_perfect_film": "O at 1.80, 1.82, 1.82 and 1.85 Å; nearest metal Ga at 2.85 Å", "moved_from_there_Å": 0.14, "initial-state_shift_in_r²SCAN_eV": 0.08, "of_which_the_change_from_the_perfect_film_eV": -0.07, "shift_with_the_hole_eV": {"r²SCAN": 0.02, "LAK": -0.01, "HSE06": -0.02}}], "other_atoms_within_4_Å": {"columns": "the atom (and its neighbours), its distance from the defect in Å, its initial-state shift in r²SCAN, and the change in that from the perfect film, in eV", "rows": ["O 141 (Ga3, was Ga4) 1.72 0.50 0.29", "Ga 11 (4 O, was 5 O) 2.13 0.54 0.30", "Ga 56 (5 O) 2.43 0.62 0.20", "O 91 (Ga3) 2.46 0.82 0.36", "O 77 (Ga3) 2.49 0.54 0.14", "O 109 (Ga3) 2.69 0.17 -0.16", "O 148 (Ga3) 2.82 0.71 0.20", "O 145 (Ga3) 2.83 0.47 -0.21", "Ga 1 (4 O) 3.19 0.24 -0.12", "Ga 38 (5 O) 3.21 0.16 0.09", "Ga 32 (4 O) 3.27 0.22 -0.01", "O 85 (Ga3) 3.27 0.58 -0.06", "Ga 13 (4 O) 3.32 0.27 0.14", "O 76 (Ga3) 3.33 0.28 -0.02", "O 157 (Ga3) 3.33 -0.07 0.05", "O 156 (Ga3) 3.47 -0.15 0.07", "Ga 23 (4 O) 3.56 0.28 0.12", "O 165 (Ga3) 3.59 0.73 0.01", "O 146 (Ga3) 3.61 0.56 0.25", "Ga 45 (4 O) 3.68 -0.15 0.09", "O 84 (Ga3) 3.69 0.34 0.08", "O 79 (Ga3) 3.71 -0.04 -0.01", "O 178 (Ga3, was Ga2) 3.79 0.43 0.17", "O 123 (Ga3) 3.89 -0.03 0.06"]}, "initial-state_shifts_in_r²SCAN_of_the_cell's_107_O": {"mean_change_from_the_perfect_film_of_the_17_within_4_Å_eV": 0.12, "greatest_eV": {"here": 1.29, "at_the_same_sites_in_the_perfect_film": 1.3}, "number_over_+0.8_eV": {"here": 2, "at_the_same_sites_in_the_perfect_film": 1}}, "rough_addition_to_the_shifts_beside_the_defect_if_it_were_alone,_with_no_background_or_free_carriers,_as_a_point_charge_in_the_film's_calculated_static_permittivity_eV": 0.23, "mean_seconds_for_one_hole_on_16_vCPUs,_with_the_last_two_starting_from_r²SCAN's_orbitals": {"the start in PBEsol": 316, "r²SCAN": 344, "LAK": 375, "HSE06": 2185}, "run_times": ["r²SCAN ground state, with core levels and field gradients, in VASP, 2 runs (180 atoms): 571 to 764 s each on 16 vCPUs (AMD EPYC, Intel Xeon).", "single points with a core hole in r²SCAN, then LAK, then HSE06, in VASP, 2 runs (180 atoms): 3,000 to 3,443 s each on 16 vCPUs (AMD EPYC).", "LAK ground state, with core levels and field gradients, in VASP (180 atoms): 580 s on 16 vCPUs (Intel Xeon).", "HSE06 ground state, with core levels and field gradients, in VASP (180 atoms): 2,154 s on 16 vCPUs (AMD EPYC)."]}